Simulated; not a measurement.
{"formula": "Na2Ag2CaBr6", "space_group": "C2/m", "property": "electric field gradients and quadrupole couplings", "method": {"name": "r²SCAN+rVV10", "program": "dft", "known_error": "In our tests on 74 crystals, 83 quadrupole couplings of various elements lay typically 10% from the measured ones, and within 25% four times in five, though small ones can be far off."}, "notes": ["The gradients are for atoms at rest. Vzz is the tensor's principal value of largest size. A coupling is the size of eQVzz/h, for the isotope's tabulated quadrupole moment Q (Stone, IAEA, INDC(NDS)-0833, 2021). A site's number counts its element's sites in the structure's order.", "The remaining notes are on the crystal's structure and ground state.", "r²SCAN+rVV10 puts Cu's and Ag's filled d levels too high, so such a compound's gap is typically 1 to 2 eV too narrow, and can close."], "caution": "The crystal's structure or ground state is in some doubt; see the notes after the results.", "values": {"sites": {"Na": {"Vzz_1e21_V_per_m2": 0.24, "asymmetry": 0.23, "isotope": "23Na", "quadrupole_coupling_size_MHz": 0.599, "highest_NQR_line_MHz": 0.302}, "Ag": {"Vzz_1e21_V_per_m2": -1.91, "asymmetry": 0.42}, "Ca": {"Vzz_1e21_V_per_m2": -0.82, "asymmetry": 0.35, "isotope": "43Ca", "quadrupole_coupling_size_MHz": 0.805, "highest_NQR_line_MHz": 0.17}, "Br1": {"Vzz_1e21_V_per_m2": -5.56, "asymmetry": 0.36, "Vzz_axis": "towards a neighbouring Ca", "isotope": "79Br", "quadrupole_coupling_size_MHz": 41.5, "highest_NQR_line_MHz": 21.2}, "Br2": {"Vzz_1e21_V_per_m2": -11.0, "asymmetry": 0.25, "Vzz_axis": "towards a neighbouring Na", "isotope": "79Br", "quadrupole_coupling_size_MHz": 82.1, "highest_NQR_line_MHz": 41.5}}}, "structure": {"cell": {"a": 7.239, "b": 12.485, "c": 6.941, "beta": 109.95}, "sites": [["Na", "4g", 0, 0.3343, 0], ["Ag", "4h", 0, 0.1671, 0.5], ["Ca", "2a", 0, 0, 0], ["Br", "4i", 0.2441, 0, 0.7498], ["Br", "8j", 0.2433, 0.1668, 0.2535]], "relaxed_in": "r²SCAN+rVV10", "starting_structure": "a calculated one from the Alexandria database"}, "ground_state": {"method": "r²SCAN+rVV10", "program": "dft", "energy_above_hull_meV_per_atom": 23, "magnetic_order": "none"}, "notes_on_the_results": {"notes": ["By Löwdin's projections, Br1's p orbital along the axis of Vzz holds 1.87 electrons, and the two across it 1.86 each on average; Br2's p orbital along the axis of Vzz holds 1.92 electrons, and the two across it 1.84 each on average. These counts move charge from anions to cations, so they compare only between sites with like neighbours, and to about 0.03 electron. In our tests an imbalance of under 0.2 electron followed the gradient poorly.", "The remaining notes are on the crystal's structure and ground state.", "The crystal's relaxation moved far from the starting structure."]}, "run_times": {"this_property": ["r²SCAN+rVV10 single point with electric field gradients (11 atoms, 150 k-points): 10 s on 16 vCPUs (Intel Xeon).", "r²SCAN+rVV10 single point (11 atoms, 150 k-points): 14 s on 16 vCPUs (Intel Xeon).", "Together these used 6.4 vCPU-minutes."]}}